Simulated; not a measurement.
{"step": "Rh(CH2CHCH2)(CO)2* → Rh(CO)2* + CH2CHCH2*", "covered_by": "CH2CHCH2*, 2 in the cell, or 2.0 a nm²", "face": "Rh(111)", "about": "Part of a network of reactions for the thermal atomic layer deposition of Rh on itself. The slab was cut from the crystal at rev-vdW-DF2's lattice (a = 3.811 Å), and is 6.6 Å thick, with its lowest 50% of atoms held. In rev-vdW-DF2's tests of this slab with Cl, CO and an adatom, a finer k-mesh than the energies' moved an energy of adsorption by up to 0.01 eV (0.6%), a wider cell (where the site was the same) by 0.04 eV (2.1%), and more held layers by 0.06 eV (3.0%), where the percentages are of those energies' mean size. The clean slab has no moment in rev-vdW-DF2, but r²SCAN+rVV10 has a magnetic state that is 3 meV an atom lower, which isn't used.", "method": "Plane-wave PAW DFT in our DFT code. rev-vdW-DF2 made the structures and vibrations, from starts that learned potentials proposed, and r²SCAN+rVV10, optB88-vdW and RPBE are single points on those structures. optB88-vdW is close kin to rev-vdW-DF2, so their agreement shows little. RPBE has no dispersion, so it binds large fragments too weakly, to the slab and to each other. A star marks what is adsorbed. Energies are electronic, with no zero-point energy unless they say so. PET-MAD ran with D3 dispersion. The slab is Rh64, with its lowest 32 atoms held, in a cell of 1.01 nm² by 25 Å, with a dipole correction. Its k-mesh is 2×2 shifted for structures and 3×3 shifted for energies, which are extrapolated from a Gaussian smearing of 0.2 eV. Each energy had a search for lower electronic states. rev-vdW-DF2's also tested for a magnet, and the other methods have spin only where it found one. In a bond or a structure the slab's atoms are marked (s) and the layer's (l), and z is from the slab's highest atom under the layer alone. Atoms count as bonded within 1.22 times the sum of their covalent radii plus 0.1 Å, and hollows of different stacking aren't told apart. Wavenumbers are with the slab held still, so by the reduced mass the stretch of a bond to one of its atoms is too low, by up to about half where that atom is much the lighter. The layer is held still too, so the stretch of a heavy atom's bond to one of its light atoms can be several times too low. The layer's copies are spectators, and whatever the equation names is added to them. Every structure has that same count, which stay whole on the slab but are arranged anew, and its energy is taken against the layer alone, as its own search arranged it, which needn't be the lowest way. What is added can squeeze the spectators into the rest of a small cell, which can cost more than on a wide face at this coverage. Only a metal atom that is added, bare or in a complex, may bond to spectators, and not if one of its ligands is their like. Any other bond to one counts as another species, and so as another step. Whether such a layer would form, or last at a process's temperature, isn't tested here. Each reactant and product is at its lowest found, in a cell of its own with the whole layer. But Rh(CH2CHCH2)(CO)2* was sought by landing the free molecule, so a lower form may lie behind a barrier. A path may pass through such a form, and the values still count from the given one.", "the_layer_alone_in_rev-vdW-DF2": {"copies_by_their_bonds": {"C to 1 Rh (×3)": 2}}, "search": "The learned potential PET-MAD began 32 scans, tried tops in 48 further arrangements of the spectators, and refined the lowest. DFT tried 2 of its lowest paths, and a lower one may exist. Moves between sites, of the spectators too, are taken to be faster than the step.", "known_errors": ["Against 15 barriers of small molecules on Ru, Rh, Ir and NiAl, derived from measurements (three are those of functionals that match molecular beams, one of them RPBE), the mean absolute error was 0.41 eV (46% of the mean size) in rev-vdW-DF2, 0.50 (55%) in r²SCAN+rVV10, 0.35 (39%) in optB88-vdW and 0.16 (18%) in RPBE. On average rev-vdW-DF2 put the 7 from the gas 0.56 eV (77%) too low, the 5 splittings on the surface 0.29 eV (31%) too low and the 3 recombinations 0.28 eV (22%) too high. In rev-vdW-DF2, 29 differences between them of over 0.2 eV (0.87 on average) were 58% off, and 86% had the right sign. So rev-vdW-DF2 missed our pass mark (0.2 eV and 25%, with differences under 50% off and 85% right in sign). RPBE met it. Trends between faces are barely tested. No measured case had a halogen, a precursor or a large ligand, or was on Mo or a silicide.", "In all 26 whole reactions that were checked against tabulated enthalpies (of metal halides, carbonyls and RuO₄), all four methods put the way from the gaseous precursor to the film too far uphill, by a mean 1.6 to 1.9 eV a molecule (47% to 57% of the mean size). Their spread doesn't show this error, and how it's shared among the steps is unknown.", "That check is of clean faces. Among spectators only two values were checked, water's binding among O on Ru and CO's barrier to burning among O on Rh (with 0.44 of a layer, against the measured 0.5), and the mean absolute error was 0.18 eV (20% of the mean size) in rev-vdW-DF2, 0.33 (37%) in r²SCAN+rVV10, 0.18 (21%) in optB88-vdW and 0.27 (30%) in RPBE. These are too few for a pass.", "A lower arrangement may exist. A fragment that is no step's reactant has seldom had such a start.", "Of 161 random states and tops on covered faces, a search twice as long from another seed found one lower by over 0.1 eV for 29 (18%), by 1.12 eV at most, and only a higher one for 25. It found one for 1 of the 2 that had none.", "In 14 random cases with no spin in the narrower cells, VASP's r²SCAN+rVV10 gave the saddles' heights over their two ends within 0.008 eV of this program's on average (1.0% of their mean size), and 0.04 eV at worst."], "outcome": "The top is a saddle that was converged on DFT's forces, with a negative curvature along its mode. DFT relaxations from its two sides gave the structures before and after it. Those could stop at 0.05 eV/Å, so either may be a shelf and no true minimum. It's the highest point of a path of several stages, not all of which DFT followed. The reactants are still whole on both sides of this saddle, so it only changes how they're bound. A further search went on from there towards the products, and its top lies 0.22 eV lower in rev-vdW-DF2.", "top_above_the_reactants_eV": {"covered": {"rev-vdW-DF2": 1.01, "r²SCAN+rVV10": 0.98, "optB88-vdW": 1.13, "RPBE": 1.64, "range": "0.66 eV, 55% of their mean size (0.15 eV without RPBE)"}, "clean": {"rev-vdW-DF2": 0.53, "r²SCAN+rVV10": 0.5, "optB88-vdW": 0.61, "RPBE": 0.93}}, "top_above_the_free_molecule_eV": {"covered": {"rev-vdW-DF2": -2.19, "r²SCAN+rVV10": -2.73, "optB88-vdW": -2.11, "RPBE": 0.42, "range": "3.15 eV, 169% of their mean size (0.62 eV without RPBE)", "signs": "differ, but only by RPBE's"}, "clean": {"rev-vdW-DF2": -2.73, "r²SCAN+rVV10": -3.28, "optB88-vdW": -2.64, "RPBE": -0.7}}, "rise_of_the_top_from_the_clean_face_eV": {"rev-vdW-DF2": 0.54, "r²SCAN+rVV10": 0.55, "optB88-vdW": 0.53, "RPBE": 1.11, "range": "0.58 eV, 85% of their mean size (0.02 eV without RPBE)", "signs": "agree"}, "entrance": "PET-MAD pressed the molecule through the layer onto the slab and lifted it off in several ways, and DFT relaxed only the highest point of the lowest one or two, with the height of its centre held and springs that keep its bonds from stretching far, which can raise it. A point whose layer then moved by over 0.8 Å is passed over, so the easiest way in may be lower. It lay 3.1 Å from the slab, and at -0.46 eV against the free molecule in rev-vdW-DF2. So no clear barrier over the gas was seen, but the potential may hide one further in.", "rates": {"about": "By transition-state theory, at kT/h over the highest in free energy of the top and the two sides, with no tunnelling, diffusion or count of equivalent paths. Where two fragments meet, a constant is per site, and is to be multiplied by both coverages. The adsorbate's atoms vibrate harmonically on a rigid slab, with imaginary modes and those under 50 cm⁻¹ raised to that, which understates the entropy of what is loosely bound. They leave out the layer's own vibrations and the entropy of its arrangements. The products apart have no energy here, so no rise to them is counted.", "°C": [200, 300, 400], "forward": {"rev-vdW-DF2_zero_point_change_to_the_top_eV": -0.1, "rev-vdW-DF2_prefactor_over_the_top_at_300_°C_per_s": "1.4e+12", "log10_rate_constant_per_s": {"rev-vdW-DF2": [2.4, 4.2, 5.4], "r²SCAN+rVV10": [2.7, 4.4, 5.6], "optB88-vdW": [1.2, 3.2, 4.5], "RPBE": [-4.2, -1.3, 0.7], "range": [6.9, 5.7, 4.9], "range_without_RPBE": [1.5, 1.2, 1.1]}}, "from_the_gas": {"about": "Of an ideal gas that is trapped at every collision, and then either leaves or takes this step, on 15 sites a nm². It assumes a free way to where the path begins, which may be a ready hole in the layer, so the real chance may be orders of magnitude lower.", "collisions_per_site_and_s_at_10_Pa": [5700.0, 5200.0, 4800.0], "log10_chance_per_collision_if_the_way_in_is_free": {"rev-vdW-DF2": [0.0, 0.0, 0.0], "r²SCAN+rVV10": [0.0, 0.0, 0.0], "optB88-vdW": [0.0, 0.0, 0.0], "RPBE": [-10.7, -9.9, -9.3], "range": [10.7, 9.9, 9.3], "range_without_RPBE": [0.0, 0.0, 0.0]}}}, "in_rev-vdW-DF2": {"apart": {"Rh(CH2CHCH2)(CO)2*": "Rh to 3 Rh; C to 1 Rh (×2)"}, "along_the_path": {"before": {"eV_against_the_top_on_the_structures_mesh": -0.14, "parting_Rh1–C2_Å": 2.11, "bonded": "Rh to 3 Rh; C to 1 Rh (×4)"}, "top": {"eV_against_the_top_on_the_structures_mesh": 0.0, "parting_Rh1–C2_Å": 2.12, "bonded": "Rh to 3 Rh; C to 1 Rh (×4)"}, "after": {"eV_against_the_top_on_the_structures_mesh": -0.01, "parting_Rh1–C2_Å": 2.12, "bonded": "Rh to 4 Rh; C to 1 Rh (×4)"}}, "at_the_top": {"bonds_to_the_slab_Å": {"Rh1–Rh(s)": [2.54, 2.6, 2.78], "C5–Rh(s)": [2.25], "C7–Rh(s)": [2.16], "C10–Rh(s)": [1.94], "C12–Rh(s)": [1.94]}, "own_bonds_Å": {"Rh1–C2": 2.12, "C2–C5": 1.46, "C5–C7": 1.46, "Rh1–C10": 2.0, "C10–O11": 1.19, "Rh1–C12": 2.07, "C12–O13": 1.19}, "bader_charge_e": -0.55, "bader_charges_e": {"Rh1": 0.3, "C2": -0.14, "C5": -0.08, "C7": -0.14, "C10": 0.82, "O11": -1.12, "C12": 0.79, "O13": -1.11}, "work_function_eV": {"the_layer_alone": 4.41, "with_it": 4.57}, "wavenumbers_cm-1": "111i 64 78 88 111 137 172 178 215 225 242 302 367 384 401 411 422 448 468 479 521 602 853 894 912 954 986 1150 1176 1299 1363 1387 1744 1773 2830 2838 2863 2999 3010", "to_the_nearest_spectators_Å": ["O13–H(l) 2.30", "Rh1–H(l) 3.00"], "structure_Å": "Rh1 0.00 0.00 1.94; C2 0.21 1.91 2.83; H3 -0.75 2.28 3.22; H4 0.84 1.47 3.64; C5 0.93 2.86 2.00; H6 2.02 2.64 1.94; C7 0.64 4.28 1.86; H8 1.47 4.95 2.18; H9 -0.32 4.61 2.27; C10 -1.97 0.30 1.78; O11 -2.74 0.37 2.68; C12 -0.31 -2.05 2.00; O13 -0.55 -2.67 2.97; Rh(s) -0.11 -2.05 0.07; Rh(s) -1.56 0.32 -0.11; Rh(s) 1.30 0.27 -0.22; Rh(s) -0.04 2.59 -0.01; Rh(s) 1.22 4.97 -0.11; H(l) 1.09 -4.19 2.45; H(l) 2.39 -1.74 2.43"}}, "run_times": ["a search for a fragment's layers with the learned potential PET-MAD (136 atoms): 3,012 s on 16 vCPUs (AMD EPYC).", "anneals by molecular dynamics, and relaxations with a learned potential, and not DFT (80 atoms): 85 s on one shared H100.", "relaxations with a learned potential, and not DFT (80 atoms): 2 s on one shared H100.", "rev-vdW-DF2 relaxation of a slab in our DFT code, 5 runs (80 atoms): 67 to 224 s each on 16 vCPUs (AMD EPYC).", "rev-vdW-DF2 single point on a slab in our DFT code, with a search for lower electronic states, 3 runs (80 to 93 atoms): 85 to 564 s each on 16 vCPUs (AMD EPYC, Intel Xeon).", "a search for a fragment's poses with the learned potential PET-MAD (77 atoms): 1,433 s on 16 vCPUs (AMD EPYC).", "a search for a step's saddles with the learned potential PET-MAD, 3 runs (77 to 93 atoms): 1,608 to 3,201 s each on 16 vCPUs (AMD EPYC).", "a search for a fragment's poses among spectators with the learned potential PET-MAD (93 atoms): 1,011 s on 16 vCPUs (AMD EPYC).", "rev-vdW-DF2 search for a saddle and its ends in our DFT code, with the learned potential PET-MAD choosing the steps, 2 runs (93 atoms): 843 to 1,313 s each on 16 vCPUs (AMD EPYC, Intel Xeon).", "r²SCAN+rVV10 single point on a slab in our DFT code, with a search for lower electronic states, 2 runs (80 to 93 atoms): 144 to 208 s each on 16 vCPUs (AMD EPYC, Intel Xeon).", "optB88-vdW single point on a slab in our DFT code, with a search for lower electronic states, 2 runs (80 to 93 atoms): 50 to 95 s each on 16 vCPUs (AMD EPYC, Intel Xeon).", "RPBE single point on a slab in our DFT code, with a search for lower electronic states, 2 runs (80 to 93 atoms): 31 to 56 s each on 16 vCPUs (AMD EPYC).", "rev-vdW-DF2 force constants of an adsorbate by finite differences in our DFT code, 3 runs (93 atoms): 395 to 943 s each on 16 vCPUs (AMD EPYC, Intel Xeon)."]}